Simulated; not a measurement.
{"formula": "BaMoO4", "space_group": "I4_1/a", "property": "the elastic constants, and the bulk, shear and Young's moduli", "method": {"name": "small strains, starting from the crystal as relaxed in BLYP", "program": "our DFT code", "run_in": "BLYP", "as_run": ["Our DFT code strained the relaxed crystal, in BLYP."], "in_general": "The cell is strained slightly along each independent direction, its atoms are relaxed, and the elastic constants are read from the stresses, in the ground state's own method and magnetic order. The moduli are Hill's means for a dense polycrystal at 0 K. They say how a perfect crystal gives at first, and nothing of when it yields or breaks. Our DFT code, VASP or ABINIT gives the forces and stresses, and our own scripts fit the constants to them. Outside our DFT code they also relax the atoms, and they correct VASP's stress for its cutoff."}, "notes": ["Our DFT code strained the relaxed crystal, in BLYP."], "values": {"bulk_modulus_in_GPa": 52, "shear_modulus_in_GPa": 22, "Young's_modulus_in_GPa": 58}, "structure": {"origin_choice": 2, "cell": {"a": 5.729, "c": 13.123}, "sites": [["Ba", "4a", 0, 0.25, 0.125], ["Mo", "4b", 0, 0.25, 0.625], ["O", "16f", 0.1157, 0.0166, 0.7009]], "relaxed_in": "BLYP", "starting_structure": "a measured one from the Crystallography Open Database"}, "notes_on_the_results": {"notes": ["Elastic constants in GPa (atoms relaxed under strains of about 1%, x along a and y in the plane of a and b): C₁₁ = 82.3, C₁₂ = 41.9, C₁₃ = 36.5, C₃₃ = 73.1, C₄₄ = 23.7, C₆₆ = 25.8, C₁₆ = −7.8.", "A polycrystal, by Hill's mean: bulk modulus 51.7 GPa, shear modulus 22.2 GPa, Young's modulus 58.2 GPa, Poisson's ratio 0.31."]}, "run_times": {"this_calculation": ["Our DFT code, BLYP relaxation in a fixed cell for the elastic constants, 3 runs (12 atoms, 75 k-points): from 3 s (1 step) to 29 s (6 steps) on 4 vCPUs (AMD EPYC), summing to 60 s.", "Our DFT code, BLYP relaxation in a fixed cell for the elastic constants, 2 runs (12 atoms, 75 k-points, 6 steps): 16 to 21 s each on 16 vCPUs.", "Together these used 14 vCPU-minutes."]}}